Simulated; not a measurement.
{"formula": "V4Al5", "space_group": "I4/mmm", "property": "relaxed structure and formation energy", "method": {"name": "r²SCAN", "program": "dft", "known_error": "On magnetic metals in our tests, it missed measured formation enthalpies by 0.08 eV per atom and volumes by 2% on average. Its competing phases and elements may have used any of our builds. Put on one zero, their energies agreed within 0.13 meV per atom in nine of ten, but about one magnetic run in fifty ended in another state."}, "notes": ["A learned potential took the relaxation's first steps, and DFT finished it. No distortion of lower symmetry was looked for, except any that an order of spins or orbitals brings, so the crystal may be unstable against one.", "In our tests the cohesive energies of 22 transition metals missed by 0.4 eV per atom on average, and a compound carries its elements' errors in proportion.", "The states at the Fermi level are averaged over about 0.1 eV.", "A label such as Al1 counts that element's sites, in the structure's order.", "The formation energy is relative to bcc V and fcc Al.", "r²SCAN's large moments on V made several metals' volumes over 5% too large in our tests."], "caution": "Some of these results are doubtful; see the notes after them.", "values": {"formation_energy_eV_per_atom": -0.236, "energy_above_hull_meV_per_atom": 112, "cohesive_energy_eV_per_atom": 4.31, "band_gap_eV": 0.0, "states_at_fermi_level_per_eV_per_atom": 0.42, "unenhanced_sommerfeld_coefficient_mJ_per_K2_per_mol_of_atoms": 1.0, "density_g_per_cm3": 4.24, "volume_Å3_per_atom": 14.73, "magnetic_order": "antiferromagnetic", "kind_of_order_is_decided_in_this_method": true, "net_moment_μB_per_formula_unit": 0.0, "dimensions_of_bonding": 3, "is_polar": false, "nearest_neighbours_Å": {"Al–Al": 2.67, "V–Al": 2.67}, "neighbours": {"V": "7 Al (4 at 2.67, 1 at 2.79 and 2 at 2.84 Å) and 5 V (4 at 2.78 and 1 at 2.99 Å) [cuboctahedron]", "Al1": "8 Al at 2.73 Å and 4 V at 2.79 Å [cuboctahedron]", "Al2": "6 Al (2 at 2.67, 2 at 2.73 and 2 at 2.90 Å) and 6 V (4 at 2.67 and 2 at 2.84 Å) [cuboctahedron]"}, "lowest_mixture_of_other_formulas": [{"formula": "VAl", "space_group": "P2_1/m", "share_of_atoms": 0.778, "formation_energy_eV_per_atom": -0.351, "structure_is_from": "OQMD"}, {"formula": "VAl3", "space_group": "I4/mmm", "share_of_atoms": 0.222, "formation_energy_eV_per_atom": -0.336, "structure_is_from": "the Materials Project"}], "energy_above_that_mixture_meV_per_atom": 112}, "structure": {"cell": {"a": 8.567, "c": 3.613}, "sites": [["V", "8i", 0.3253, 0, 0], ["Al", "2a", 0, 0, 0], ["Al", "8h", 0.331, 0.331, 0]], "relaxed_in": "r²SCAN", "before_relaxation": {"source": "a calculated one from the Alexandria database", "space_group": "I4/mmm", "cell": {"a": 8.508, "c": 3.602}, "sites": [["V", "8i", 0.332, 0, 0], ["Al", "2a", 0, 0, 0], ["Al", "8h", 0.3298, 0.3298, 0]]}}, "notes_on_the_results": {"notes": ["The hull is built from a list of measured and predicted phases of these elements, in the same method. Most of those were relaxed by a learned potential and then loosely by DFT, which in a few left the potential's cell as it was. Where a further search of such a phase's structure and magnetic order ended lower and lowers the hull, that result counts.", "Another structure of this formula, one from Alexandria in space group C2/m, lies 43 meV per atom below the crystal. That structure has a formation energy of −0.280 eV per atom and 14.7 Å³ per atom, and is listed with 9 atoms in its primitive cell. On its own mesh of k-points, that structure's gap is zero in r²SCAN.", "Only some starts reach its moments, and DFT often gives such a metal moments that the real one lacks, so this one's may not be real.", "Against the structure on which the magnetic orders were first compared, the lowest one's relaxation strains the crystal by up to 1.4% and shifts atoms by up to 0.06 Å."]}, "run_times": {"relaxation_and_ground_state": ["The learned potential PET-OMat, first guess at the structure, which DFT may not use (9 atoms): 8 s on 4 vCPUs (Intel Xeon).", "r²SCAN single point, 13 runs: from 5 s (9 atoms, 320 k-points, light settings) to 32 s (9 atoms, 320 k-points, spin-polarised, light settings) on 4 vCPUs (Intel Xeon), summing to 3.3 min.", "r²SCAN single point, 7 runs (spin-polarised): from 8 s (18 atoms, 160 k-points, light settings) to 19 s (18 atoms, 180 k-points, light settings) on 16 vCPUs (Intel Xeon), summing to 93 s.", "r²SCAN relaxation, 3 runs (9 atoms): from 6 s (375 k-points, 6 steps) to 15 s (375 k-points, spin-polarised, 7 steps) on 16 vCPUs (Intel Xeon), summing to 31 s.", "r²SCAN relaxation (9 atoms, 320 k-points, 6 steps): 16 s on 4 vCPUs (Intel Xeon).", "r²SCAN single point with band energies (9 atoms, 648 k-points, bands at 259 k-points, spin-polarised): 19 s on 16 vCPUs (Intel Xeon).", "Together these used 53 vCPU-minutes."]}}